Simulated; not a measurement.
{"formula": "BaMg(CO3)2", "space_group": "R-3", "property": "point defect", "of": {"defect": "Mg vacancy"}, "method": {"name": "HSE06 supercell at one k-point, with the atoms held where r²SCAN left them after a search in PBEsol, and corrected for its size", "program": "VASP 6.6.1, with our DFT code for the band gap and the permittivities, and pydefect 0.10.1 for the correction", "known_error": "This sort of defect wasn't checked systematically, but donors' levels deeper than 0.1 eV were 0.3 eV from measured ones on average, and anion vacancies' 0.5 eV; it binds localised holes less deeply than our study in r²SCAN, by up to 2 eV in the widest gaps."}, "notes": ["Charges from +2 to −2 were calculated, in a supercell of 60 atoms whose images lie 9.5 Å apart. There, at one mean-value k-point, away from Γ, VASP relaxed 16 defect structures with PBEsol, and then, with r²SCAN, the best at each charge that the defect held. A relaxation stops, often at its first step in the second functional, once it is predicted to gain under 4 meV more in the first or 8 meV in the second, and that gain is counted. One that runs out of steps may have up to 50 meV left. The size correction (after Kumagai and Oba) uses a static permittivity of 9.2 to 12.8 by axis.", "Only the nearest neighbours are listed, so longer bonds may be left out.", "The remaining notes are on the crystal's structure and ground state.", "The gap in r²SCAN is typically 20 to 30% too narrow, by our tests."], "caution": "Some of these results are doubtful; see the notes after them.", "values": {"host_band_gap_eV": 6.25, "stable_charges": [0, -2], "transition_levels": [{"charges": "0/-2", "above_valence_band_eV": 1.15, "below_conduction_band_eV": 5.1}]}, "structure": {"cell": {"a": 5.031, "c": 16.669}, "sites": [["Ba", "3a", 0, 0, 0], ["Mg", "3b", 0, 0, 0.5], ["C", "6c", 0, 0, 0.2395], ["O", "18f", 0.0408, 0.4908, 0.9083]], "relaxed_in": "r²SCAN", "starting_structure": "a calculated one from the Alexandria database"}, "ground_state": {"method": "r²SCAN", "program": "our DFT code", "energy_above_hull_meV_per_atom": 2, "magnetic_order": "none"}, "notes_on_the_results": {"notes": ["VASP then ran HSE06 on three of the defect's structures and on the perfect cell, with the atoms held. Those are the states that were stable in r²SCAN or might become so, and the hybrid hasn't tested any other charge. The valence-band top is the perfect cell's highest level, moved by r²SCAN's step from its k-point to the true top, and the gap of 6.3 eV is HSE06's by our DFT code.", "As the Fermi level rises through the gap, the defect's charge goes from 0 to −2. (0/−2) lies 1.15 eV above the valence-band top and 5.10 eV below the conduction-band bottom. It takes more than one electron at once (negative U), and there the charge −1 lies 0.31 eV higher. No positive state was found to be stable in the gap.", "Counting from the valence-band top, the study from r²SCAN's energies, in the same gap, has (0/−1) unsettled at 0.35 eV; (−1/−2) at 1.95 eV. That study's energy at a charge of −1 isn't plain r²SCAN's, whose self-interaction tends to spread a carrier. The trapped hole's energy is taken from its orbital, as calculated in the same structure without that carrier.", "At a charge of −2, its 6 nearest O (at first 2.06 Å away) move about 0.3 Å outwards. At a charge of 0, one O atom nearby moves 1.6 Å, and then has 1 C at 1.39 Å and 1 O at 1.48 Å, while 2 other O atoms move 0.8 to 1.0 Å.", "At a charge of 0, HSE06 leaves a force of 1.2 eV/Å, net of any in the perfect cell, on an atom, so that state might gain up to some tenths of an eV by relaxing. With self-interaction taken out, the study in r²SCAN traps a hole 1.95 eV from the valence-band top, at a charge of −1. Methods can differ by half an eV or more on such a carrier, even on one structure.", "At a charge of +2 at least one starting structure didn't settle, or rearranged the whole cell, and is left out. At a charge of 0 or above, the vacancy's holes can bond the anions around it in many ways. So further starting structures brought those anions together, or moved one towards the empty site. The most promising new structures, if any, were also relaxed in r²SCAN, and count where it finds them clearly lower. A still lower one isn't ruled out.", "HSE06 often makes so wide a gap too narrow, by a few tenths of an eV or, in the widest, by over 2 eV, so levels may lie further from one edge or both than is given, and one just inside the true gap may be missed.", "Another form of this crystal is 1 meV per atom lower, so this one may be unstable to a distortion that this supercell can't hold."]}, "run_times": {"this_property": ["Our DFT code, r²SCAN single point, 2 runs (10 atoms): 4 s (81 k-points) and 7 s (320 k-points) on 4 vCPUs (Intel Xeon).", "Our DFT code, HSE06 single point (10 atoms, 50 k-points): 8 s on 16 vCPUs (AMD EPYC).", "Our DFT code, r²SCAN single point with band energies (10 atoms, 196 k-points, bands at 4 k-points): 7 s on 4 vCPUs (Intel Xeon).", "Our DFT code, r²SCAN DFPT Γ-point phonons, permittivity and Born charges with their ground state (10 atoms, 81 k-points, further k-points of its own for the field's response): 10 s on 16 vCPUs (AMD EPYC).", "pydefect, finite-size charge corrections, 23 runs: 2 to 6 s each on 4 vCPUs, summing to 65 s.", "Its runs, timed or not, include those on the perfect crystal, and the semilocal search for the defect's structures."]}}